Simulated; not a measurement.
{"formula": "La2NiMnO6", "space_group": "P2_1/c", "property": "dielectric response", "method": {"name": "r²SCAN+U (U = 2.4 eV on Ni and 1.7 eV on Mn) finite displacements for the vibrations and the Born charges, by forces and Berry phases, and HSE06 perturbation theory for the electronic permittivity, at 0 K, in its magnetic order", "program": "dft", "known_error": "In our tests of this method on magnetic insulators in which HSE06 gave a value, most of them with a U, the electronic permittivity was typically 5% from the measured one (12 crystals, whose mean errors reached 10%), and the static one typically 7% (15, many measured at room temperature, whose mean errors reached 21%)."}, "notes": ["The indices and the reflectance, at normal incidence, hold well below the gap and above the vibrations, and the polarisability is by Clausius and Mossotti's relation. A single permittivity is a mean over directions, and the single index and the reflectance follow from the mean electronic permittivity. The principal indices are listed lowest first, and the birefringence is their spread.", "Tensors have x along a and y in the plane of a and b, and a Born tensor is that of the atom at its site's listed position, with a row for each direction of the field. An element's sites are numbered in the structure's order.", "The listed frequencies are harmonic, at Γ and transverse, with each degenerate set given once. Stability away from Γ wasn't calculated.", "The remaining notes are on the crystal's structure and ground state.", "In our tests on oxides, the gap in r²SCAN with a U missed measured ones by 0.5 eV on average, and was about as often too wide as too narrow.", "r²SCAN+U can choose the wrong magnetic order, or give one to a crystal that really has none."], "caution": "Some of these results are doubtful; see the notes after them.", "structure": {"cell": {"a": 5.51, "b": 5.472, "c": 9.492, "beta": 125.33}, "sites": [["La", "4e", 0.2546, 0.0223, 0.7498], ["Ni", "2a", 0, 0, 0], ["Mn", "2d", 0.5, 0, 0.5], ["O", "4e", 0.1911, 0.0081, 0.2585], ["O", "4e", 0.2708, 0.7181, 0.036], ["O", "4e", 0.3199, 0.2324, 0.0362]], "relaxed_in": "r²SCAN+U (U = 2.4 eV on Ni and 1.7 eV on Mn)", "starting_structure": "a calculated one from the Materials Project"}, "values": {"static_permittivity": 22.9, "electronic_permittivity": 5.73, "ionic_permittivity": 17.2, "refractive_index": 2.39, "principal_refractive_indices": [2.379, 2.388, 2.411], "birefringence": 0.032, "reflectance_below_the_gap": 0.169, "electronic_polarisability_Å3_per_formula_unit": 17.1, "static_permittivity_tensor": [[21.9, 0, -0.5], [0, 24.7, 0], [-0.5, 0, 22.1]], "electronic_permittivity_tensor": [[5.81, 0, -0.03], [0, 5.7, 0], [-0.03, 0, 5.67]], "born_charges_e": [{"site": "La", "mean": 4.35, "tensor": [[4.56, -0.23, -0.21], [-0.18, 4.28, 0], [0.19, 0.13, 4.21]]}, {"site": "Ni", "mean": 2.42, "tensor": [[2.46, -0.06, 0.1], [0.02, 2.39, 0.02], [-0.06, 0.02, 2.41]]}, {"site": "Mn", "mean": 4.07, "tensor": [[4.11, -0.13, -0.24], [0.02, 3.99, -0.09], [0.08, -0.03, 4.09]]}, {"site": "O1", "mean": -2.54, "tensor": [[-2.34, -0.11, -0.27], [-0.11, -1.95, 0.07], [-0.55, 0.11, -3.33]]}, {"site": "O2", "mean": -2.53, "tensor": [[-2.95, 0.54, 0.25], [0.67, -2.56, -0.24], [0.18, -0.03, -2.07]]}, {"site": "O3", "mean": -2.53, "tensor": [[-2.55, -0.69, 0.3], [-0.56, -2.96, 0.4], [0.17, 0.22, -2.07]]}], "infrared_active_frequencies_cm-1": [82, 125, 131, 156, 161, 169, 177, 178, 221, 246, 258, 272, 280, 280, 285, 294, 308, 324, 334, 364, 382, 402, 412, 420, 427, 441, 487, 548, 554, 557, 560, 572, 574], "permittivity_that_each_adds": [0.0, 0.08, 0.88, 3.14, 3.1, 2.73, 0.01, 0.0, 0.01, 0.01, 0.0, 0.88, 1.18, 0.03, 0.95, 0.26, 0.01, 0.05, 0.08, 0.0, 0.09, 0.5, 0.64, 1.02, 0.04, 0.02, 0.03, 0.01, 0.55, 0.48, 0.0, 0.0, 0.37], "other_optical_frequencies_cm-1": [66, 98, 112, 127, 132, 140, 150, 175, 177, 232, 266, 310, 341, 380, 404, 419, 435, 493, 518, 521, 522, 607, 644, 658], "highest_polar_longitudinal_frequency_cm-1": 685}, "ground_state": {"method": "r²SCAN+U", "program": "dft", "energy_above_hull_meV_per_atom": 0, "magnetic_order": "ferromagnetic"}, "notes_on_the_results": {"notes": ["Perturbation theory here doesn't take r²SCAN with spin, so the electronic permittivity is HSE06's, on the same structure. The field's k-mesh was a little too coarse. So HSE06's response is corrected by half of the change that PBEsol+U shows from that mesh to a converged one, since HSE06's electronic permittivity changed by about that share in our tests. Uncorrected, the mean electronic permittivity is 5.66.", "Of the 17.2 that the ions add to the mean permittivity, 3.14 comes from the vibration at 156 cm⁻¹ (kinetic energy 48% La, 25% O, 16% Ni and 12% Mn), 3.10 from that at 161 cm⁻¹ (42% La, 26% O, 19% Ni and 12% Mn) and 2.73 from that at 169 cm⁻¹ (42% La, 24% O, 22% Ni and 13% Mn). The lowest vibration that adds 0.1 or more is at 131 cm⁻¹ (81% La), and adds 0.88. The polar vibrations' mean frequency, weighted by what each adds and taken over inverse squares, is 193 cm⁻¹.", "The lowest optical vibration's kinetic energy is 78% La and 22% O, and the highest one's 100% O.", "The structure's symmetry forbids piezoelectricity.", "For comparison, the crystal was relaxed again and calculated wholly in PBEsol, with a U of 3.9 eV on Mn and 6.2 eV on Ni. Its volume there is 1.0% smaller. That gives a mean electronic permittivity of 6.85 and a static one of 23.3, with the lowest vibration at 73 cm⁻¹. That relaxation, and any run in PBEsol with phonons or Berry phases, count in this record's times, but not in its values."]}, "run_times": {"this_property": ["r²SCAN+U finite-difference Γ-point phonons with their ground state (20 atoms, 72 k-points, spin-polarised): 26 min on 16 vCPUs (Intel Xeon).", "r²SCAN+U single point with Berry-phase polarisation, 31 runs (20 atoms, 144 k-points, spin-polarised): 92 s to 3.4 min each on 16 vCPUs (AMD EPYC), summing to 82 min.", "HSE06 single point (20 atoms, 24 k-points, spin-polarised): 42 s on 16 vCPUs (AMD EPYC).", "HSE06 DFPT permittivity and Born charges with their ground state (20 atoms, 24 k-points, spin-polarised): 31 min on 32 vCPUs (AMD EPYC).", "PBEsol+U single point (20 atoms, 36 k-points, spin-polarised): 21 s on 4 vCPUs (AMD EPYC).", "PBEsol+U single point, 2 runs (20 atoms, spin-polarised): 19 s (160 k-points) and 19 s (200 k-points) on 16 vCPUs (AMD EPYC).", "PBEsol+U single point with band energies, 5 runs (20 atoms, spin-polarised): from 18 s (200 k-points, bands at 10 k-points) to 31 s (160 k-points, bands at 91 k-points) on 16 vCPUs (AMD EPYC), summing to 2.1 min.", "PBEsol+U DFPT permittivity and Born charges with their ground state, 2 runs (20 atoms, spin-polarised): 2.0 min (24 k-points) and 7.2 min (72 k-points, 384-point k-mesh for the field's response in a reduced basis) on 16 vCPUs (AMD EPYC).", "PBEsol+U relaxation (20 atoms, 36 k-points, spin-polarised, 6 steps): 20 s on 16 vCPUs (AMD EPYC).", "PBEsol+U DFPT Γ-point phonons, permittivity and Born charges with their ground state (20 atoms, 72 k-points, 384-point k-mesh for the field's response in a reduced basis, spin-polarised): 47 min on 16 vCPUs (AMD EPYC).", "Together these used 62 vCPU-hours."]}}